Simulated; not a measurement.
{"formula": "WMo", "space_group": "Pm-3m", "property": "optical response and colour of a metal", "method": {"name": "r²SCAN", "program": "dft", "known_error": "In our tests on 21 metals, its reflectance near 633 nm missed the measured one by 4 percentage points in the median, but by 19 to 28 in copper, TiN and AuAl₂, and in an earlier test by 38 in VN."}, "notes": ["The spectrum is that of independent particles, without local fields or spin–orbit coupling. The free electrons' damping isn't calculated, but taken as 0.1 eV. The transitions between bands are smeared by 0.1 eV, and their lifetimes, which would smooth peaks and dips, are left out.", "A reflectance is a flat surface's at normal incidence, and the colour is that of its mirror reflection in daylight. They and ε are means over polarisations. The film is free-standing and has that mean ε, and the sunlight is AM1.5G. The sphere is far smaller than the wavelength, and a value for a range is a mean over photon energy. The dip is the lowest clear local minimum from 390 to 750 nm, and its place is only rough.", "The lowest plasmon is taken as the first energy at which ε₁ rises through zero with an ε₂ under 2, or under 5 if that zero is sharp. The strongest peak of energy loss can lie far higher. Over 8 eV ε₁ often grazes zero, so the plasmon can be many eV wide, and another zero could have counted. Its energy hasn't been tested against measurement."], "values": {"unscreened_plasma_energy_of_free_electrons_eV": 7.17, "lowest_plasmon_eV": 12.44, "interband_onset_eV": null, "reflectance_percent": {"450 nm": 55, "550 nm": 54, "633 nm": 55, "650 nm": 56}, "permittivity_at_633_nm": {"ε1": 2.1, "ε2": 24}, "dip_in_reflectance": {"wavelength_nm": 580, "reflectance_percent": 54}, "interband_ε2": {"0.5 eV": 93, "0.75 eV": 46, "1 eV": 31, "1.25 eV": 23, "1.5 eV": 23, "2 eV": 23, "3 eV": 25, "5 eV": 26}, "colour_CIELAB": {"L*": 79, "a*": 1, "b*": -1, "C*": 1}, "sunlight_absorbed_by_an_opaque_piece_percent": 36, "daylight_through_a_10_nm_film_percent": 18, "absorption_of_a_small_sphere_in_water_um2_per_um3": {"400 to 700 nm": 9.6, "700 to 1350 nm": 4.7}, "mean_interband_ε2_from_800_to_2500_nm": 37}, "structure": {"cell": {"a": 3.159}, "sites": [["W", "1a", 0, 0, 0], ["Mo", "1b", 0.5, 0.5, 0.5]], "relaxed_in": "r²SCAN", "starting_structure": "a calculated one from the Open Quantum Materials Database"}, "ground_state": {"method": "r²SCAN", "program": "dft", "energy_above_hull_meV_per_atom": 0, "magnetic_order": "none"}, "notes_on_the_results": {"notes": ["The mean ε₁ first rises through zero at 1.66 eV, but with an ε₂ of 26 that is too damped to count as a plasmon. The lowest zero that is sharp, or has little loss, is the plasmon at 12.44 eV.", "Up to 8 eV, the mean ε₂ of the transitions between bands has local peaks of 114 at 0.4 eV and 28 at 4.9 eV. It is already over 1 at 0.3 eV, the lowest energy that is looked at, so no onset is given. A clear window, in which it stays under 1 just above the plasmon, is looked for only where the plasmon lies under 5 eV.", "The absorption of a small sphere of it in water has no strong, clear peak between 0.5 and 5 eV, but rises to 21 μm² per μm³ by 5 eV. The sphere's plasmon needs ε₁ near −3.5 and a small ε₂."]}, "run_times": {"this_property": ["r²SCAN single point with independent-particle optics (2 atoms, 2,048 k-points, 21 empty bands): 25 s on 4 vCPUs (AMD EPYC)."]}}